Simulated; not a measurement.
{"material": "amorphous SiO₂/largely crystalline HfO₂ with an oxide layer of 50% Al and 50% Ta, at 10.9×10¹⁴ cations/cm²", "family": "thinner and thicker dipole layers between amorphous silica and largely crystalline hafnia", "design": {"dopant": "Ta", "codopant": "Al", "share": 50, "cations": 12}, "added_cations_1e14_per_cm2": {"Al": 5.44, "Ta": 5.44}, "method": "Learned potentials made this structure. NEP89 quenched the two films, and PET-MAD relaxed them, and then, with every mass set to 25 u, melted the middle of the stack at 5000 K, held it at 3200 K for 4.5 ps, cooled it to 1400 K in 9 ps and then to 100 K, and relaxed it. r²SCAN at 500 eV (PAW, Γ point, dipole correction) then relaxed it for up to 12 steps, towards 0.12 eV/Å. Atoms tagged 0 stayed where the potentials put them, and those tagged 2 moved as one body. The undoped stacks' and crystalline oxides' values were calculated beforehand in the DFT code, with the same PAW files. A threshold shift is the vacuum step of a blank, which is the same stack with a layer of HfO₂, less this stack's. The blank's layer has as many cations as this one. What HSE06 adds to the blank is taken from a blank with eight. No cell was tested for whether bonds still join the silica to the hafnia.", "check_against_measurements": "At this dose the method failed its check. With La, Al and Y, mean shifts from the blank were 0.37 V off, where predicting no shift gives 0.29, though the three came out in the measured order. From the stack with no layer, which wasn't the check's zero, they were 0.20 V off. The measured values were interpolated or scaled from other doses, and the other elements and quantities are unchecked at this one. Measured with Al alone, in other stacks: +40 mV for each 10¹⁴/cm² (Suarez-Segovia et al., IEEE Electron Device Letters), and +0.12 V for 0.56 nm of its oxide (Zheng et al., IEEE Transactions on Electron Devices, 2022). Measured with Ta alone, in other stacks: about +0.1 V from a cap of unknown dose (Sato et al., VLSI Symposium 2008).", "limits": "There is no silicon channel, gate metal or fixed charge, and the layer was put at the interface by hand. The potentials have no explicit long-range electrostatics. PET-MAD's energies favour large dipoles more than r²SCAN's do, so it probably exaggerates differences between layers. The slab's free faces can set its gap. The melt's height is fixed by an assumed volume for each oxide, which the added thickness mostly repeats.", "note": "This is one small glass. Its step scatters from glass to glass by 0.6 to 1.2 V, depending on the layer, so only the mean of many is a prediction. A state's shares are as the DFT code divides it among the atoms, and another division would give other shares.", "zero_of_the_shifts": "The blank only adds HfO₂ to HfO₂, which should shift nothing, yet its vacuum step lies 0.41 ± 0.05 V from that of the stack with no layer, for an unknown cause. So the zero of these shifts is unsure by about that much, and those from the blank were mostly more negative than the measured ones.", "threshold_shift_of_all_cells_V": {"mean": 0.024, "standard_error": 0.073, "cells": 128, "mean_from_the_stack_with_no_layer": 0.434}, "r2SCAN": {"vacuum_step_hafnia_less_silica_eV": -2.235, "slab_gap_eV": 3.3, "highest_filled_state_shares": {"O": 0.96, "Si": 0.02, "Hf": 0.0, "Al": 0.02, "Ta": 0.0}, "lowest_empty_state_shares": {"O": 0.37, "Si": 0.01, "Hf": 0.16, "Al": 0.01, "Ta": 0.45}, "threshold_shift_V": 0.164, "largest_force_left_eV_per_angstrom": 0.677, "dopants": {"Al": {"effective_coordination_number": 4.03, "oxygen_bond_angstrom": 1.787, "share_of_its_oxygens_on_Si": 0.23, "share_of_its_oxygens_on_Hf": 0.41}, "Ta": {"effective_coordination_number": 4.51, "oxygen_bond_angstrom": 1.917, "share_of_its_oxygens_on_Si": 0.28, "share_of_its_oxygens_on_Hf": 0.28}}, "Si_O_Si_bridges": 42, "oxygens_on_one_Si": 12, "O_O_bonds": 0}, "structure_from_the_learned_potentials": {"cell_angstrom": [10.5, 10.5, 31.0], "elements": "O O O Si O O Si Si O O O O O O Si O O Si Si O O O Si O O Si Si Si Si O O O Si Si O O O O O O O O O Si O Si O O O O O O Si Si Si O Si O Si O Si O O Si O Si Si O O O O O O O Hf Hf O O O Hf O O O Hf O Hf Hf O O O O Hf O Hf O O Hf O Hf O Hf O O Hf O Hf O O O O O O Hf O O O O Hf Hf Hf O O O O O Hf O Hf O O O Hf Hf Hf O O Hf O Hf O O O O O Al Al O O Ta O O Ta O O O Al O O O O O O Al Al O Ta Ta O O O Ta O O O O Ta O O O Al", "tags": "010101000100110001111001111100000010100001110011001100111000000011110011212111122111122221111111211112222122122221112211222111121211211221221121111111111111111111111111111111111111", "positions_angstrom": [[1.491, 1.993, 9.077], [2.404, 4.311, 10.347], [9.067, 2.102, 5.571], [4.814, 10.101, 13.363], [9.126, 8.83, 7.728], [10.012, 3.551, 12.566], [10.117, 4.784, 8.452], [3.852, 3.66, 6.74], [1.049, 8.034, 7.795], [4.782, 8.42, 10.479], [8.272, 7.332, 5.728], [5.706, 0.946, 8.298], [7.049, 2.051, 10.142], [0.528, 10.064, 9.248], [5.2, 6.271, 7.354], [8.322, 10.027, 5.533], [3.523, 3.583, 8.3], [0.698, 0.936, 10.077], [1.549, 5.643, 10.572], [7.563, 4.103, 11.702], [7.396, 7.841, 11.224], [2.605, 4.09, 5.827], [10.39, 8.672, 8.731], [1.64, 0.781, 11.434], [9.152, 6.134, 12.135], [6.963, 2.577, 11.712], [6.279, 8.971, 10.89], [8.789, 4.616, 12.675], [1.323, 4.971, 6.202], [8.034, 4.657, 5.925], [4.728, 7.453, 6.348], [4.507, 6.543, 8.802], [7.152, 0.854, 9.049], [3.943, 8.838, 6.644], [2.351, 7.043, 10.081], [4.949, 4.838, 6.65], [0.047, 5.204, 9.973], [9.481, 3.463, 7.748], [6.614, 1.457, 5.852], [8.233, 0.871, 7.83], [0.058, 4.29, 5.462], [7.055, 9.923, 9.826], [2.635, 2.957, 12.914], [3.707, 7.768, 9.44], [1.112, 4.947, 7.83], [1.286, 8.006, 6.183], [9.829, 1.425, 10.7], [3.637, 2.1, 10.553], [4.82, 10.1, 6.218], [6.773, 6.34, 7.615], [5.519, 2.633, 12.484], [9.848, 7.874, 10.071], [9.26, 3.594, 6.131], [5.319, 1.043, 6.707], [2.734, 2.975, 9.522], [3.945, 8.806, 13.805], [2.889, 1.679, 11.927], [9.29, 6.03, 7.813], [9.034, 8.709, 6.104], [0.013, 8.662, 5.454], [8.076, 6.075, 6.732], [2.578, 8.879, 5.794], [1.52, 6.485, 5.705], [8.101, 0.973, 6.207], [5.909, 9.768, 12.255], [2.704, 8.205, 14.691], [8.997, 7.596, 11.466], [2.886, 0.218, 18.105], [3.565, 8.89, 8.223], [4.25, 2.17, 6.311], [3.74, 0.76, 12.957], [7.888, 1.64, 12.621], [6.976, 5.476, 24.839], [7.853, 1.039, 16.359], [4.264, 5.713, 24.939], [4.298, 9.07, 21.187], [9.967, 9.711, 16.361], [2.302, 0.571, 21.43], [5.408, 5.115, 19.428], [4.38, 1.81, 24.978], [8.288, 0.362, 24.981], [0.195, 9.188, 19.922], [5.058, 3.596, 21.571], [8.885, 9.128, 20.956], [2.399, 3.253, 17.58], [7.045, 7.404, 24.153], [1.482, 3.669, 23.37], [5.342, 7.426, 25.372], [0.061, 3.593, 24.958], [7.404, 10.494, 21.139], [8.096, 8.971, 14.725], [1.371, 4.095, 19.266], [4.956, 0.541, 21.14], [1.486, 0.286, 19.626], [8.404, 1.519, 22.648], [7.529, 4.433, 17.229], [9.638, 9.184, 24.774], [4.663, 7.371, 18.043], [4.048, 5.372, 21.134], [2.508, 5.698, 19.625], [8.92, 2.39, 20.886], [8.104, 8.162, 25.546], [8.391, 6.286, 23.008], [9.254, 5.213, 24.533], [5.771, 2.06, 23.546], [3.765, 2.207, 20.909], [2.794, 2.22, 23.897], [4.974, 5.5, 23.124], [10.054, 1.186, 19.555], [2.41, 5.126, 24.376], [3.058, 0.102, 25.138], [8.563, 9.117, 23.064], [6.466, 3.982, 23.391], [7.866, 7.542, 20.643], [2.539, 6.808, 21.914], [10.348, 6.335, 19.386], [10.337, 6.873, 25.019], [4.253, 9.04, 24.608], [6.244, 7.003, 19.342], [6.315, 0.634, 19.452], [4.711, 3.76, 25.453], [5.572, 0.121, 25.099], [8.099, 3.4, 24.437], [10.17, 3.921, 20.5], [10.426, 7.404, 21.74], [9.141, 5.72, 21.207], [2.529, 3.933, 21.593], [9.465, 1.905, 24.315], [0.13, 4.416, 17.636], [0.286, 0.456, 24.926], [7.898, 4.033, 21.845], [9.118, 5.746, 17.81], [6.908, 0.22, 23.473], [1.353, 7.39, 20.308], [2.042, 2.276, 19.763], [2.957, 7.454, 24.834], [1.767, 0.324, 23.405], [3.328, 9.402, 22.894], [1.373, 6.931, 23.627], [5.878, 8.874, 23.205], [0.406, 1.949, 22.782], [0.096, 5.151, 22.905], [0.915, 8.9, 23.742], [5.045, 7.203, 21.015], [6.783, 4.078, 18.888], [3.636, 1.84, 17.537], [8.048, 10.227, 18.714], [7.907, 5.344, 19.51], [7.487, 7.632, 15.928], [1.266, 8.889, 14.372], [3.682, 1.973, 15.746], [4.63, 2.657, 14.233], [6.084, 3.172, 15.233], [9.169, 6.733, 16.087], [7.39, 2.498, 19.506], [9.586, 1.853, 12.395], [2.531, 6.614, 14.514], [5.49, 9.224, 19.382], [2.764, 8.863, 19.909], [1.52, 5.715, 12.198], [10.149, 0.693, 13.683], [5.969, 8.976, 16.369], [6.357, 0.227, 16.017], [7.127, 4.548, 15.428], [6.476, 6.237, 15.343], [9.968, 9.488, 14.239], [9.293, 0.562, 17.407], [9.616, 8.649, 12.574], [0.032, 1.861, 16.849], [4.654, 2.236, 19.091], [4.342, 9.115, 17.566], [5.314, 0.531, 17.453], [5.562, 0.477, 14.514], [4.046, 4.492, 14.234], [1.154, 4.128, 15.012], [2.256, 4.857, 13.745], [7.583, 7.377, 17.861], [3.122, 8.66, 16.217], [8.337, 4.649, 14.226], [0.98, 3.29, 16.518]]}, "structure_after_r2SCAN": {"cell_angstrom": [10.5, 10.5, 31.0], "elements": "O O O Si O O Si Si O O O O O O Si O O Si Si O O O Si O O Si Si Si Si O O O Si Si O O O O O O O O O Si O Si O O O O O O Si Si Si O Si O Si O Si O O Si O Si Si O O O O O O O Hf Hf O O O Hf O O O Hf O Hf Hf O O O O Hf O Hf O O Hf O Hf O Hf O O Hf O Hf O O O O O O Hf O O O O Hf Hf Hf O O O O O Hf O Hf O O O Hf Hf Hf O O Hf O Hf O O O O O Al Al O O Ta O O Ta O O O Al O O O O O O Al Al O Ta Ta O O O Ta O O O O Ta O O O Al", "tags": "010101000100110001111001111100000010100001110011001100111000000011110011212111122111122221111111211112222122122221112211222111121211211221221121111111111111111111111111111111111111", "positions_angstrom": [[1.491, 1.993, 9.077], [2.389, 4.31, 10.356], [9.067, 2.102, 5.571], [4.913, 10.24, 13.298], [9.126, 8.83, 7.728], [10.065, 3.631, 12.507], [10.117, 4.784, 8.452], [3.852, 3.66, 6.74], [1.049, 8.034, 7.795], [4.804, 8.425, 10.478], [8.272, 7.332, 5.728], [5.706, 0.946, 8.298], [7.07, 2.07, 10.109], [0.524, 10.048, 9.298], [5.2, 6.271, 7.354], [8.322, 10.027, 5.533], [3.523, 3.583, 8.3], [0.689, 0.952, 10.068], [1.555, 5.658, 10.551], [7.643, 4.178, 11.571], [7.409, 7.859, 11.234], [2.605, 4.09, 5.827], [10.39, 8.672, 8.731], [1.617, 0.854, 11.447], [9.204, 6.204, 12.122], [7.024, 2.664, 11.632], [6.299, 8.985, 10.863], [8.832, 4.68, 12.596], [1.323, 4.971, 6.202], [8.034, 4.657, 5.925], [4.728, 7.453, 6.348], [4.507, 6.543, 8.802], [7.152, 0.854, 9.049], [3.943, 8.838, 6.644], [2.357, 7.052, 10.06], [4.949, 4.838, 6.65], [0.049, 5.201, 9.978], [9.481, 3.463, 7.748], [6.614, 1.457, 5.852], [8.233, 0.871, 7.83], [0.058, 4.29, 5.462], [7.082, 9.912, 9.792], [2.728, 3.04, 12.894], [3.72, 7.775, 9.434], [1.112, 4.947, 7.83], [1.286, 8.006, 6.183], [9.812, 1.473, 10.646], [3.639, 2.111, 10.528], [4.82, 10.1, 6.218], [6.773, 6.34, 7.615], [5.567, 2.767, 12.36], [9.846, 7.804, 9.998], [9.26, 3.594, 6.131], [5.319, 1.043, 6.707], [2.726, 2.986, 9.511], [4.128, 8.91, 13.799], [2.884, 1.744, 11.909], [9.29, 6.03, 7.813], [9.034, 8.709, 6.104], [0.013, 8.662, 5.454], [8.076, 6.075, 6.732], [2.578, 8.879, 5.794], [1.52, 6.485, 5.705], [8.101, 0.973, 6.207], [5.98, 9.868, 12.182], [2.843, 8.396, 14.675], [9.017, 7.619, 11.387], [3.239, 0.774, 17.932], [3.565, 8.89, 8.223], [4.25, 2.17, 6.311], [3.775, 0.824, 12.894], [7.928, 1.77, 12.601], [7.296, 6.118, 24.546], [8.24, 1.202, 16.12], [4.584, 6.355, 24.646], [4.418, 9.601, 20.873], [10.083, 9.647, 16.103], [2.522, 0.963, 21.082], [5.691, 5.684, 19.262], [4.701, 2.453, 24.685], [8.608, 1.004, 24.688], [0.41, 9.689, 19.084], [5.223, 4.169, 21.314], [9.217, 9.83, 20.568], [2.656, 3.711, 17.387], [7.366, 8.046, 23.859], [1.802, 4.311, 23.077], [5.663, 8.068, 25.079], [0.382, 4.236, 24.665], [7.599, 11.071, 20.93], [8.186, 9.174, 14.403], [1.598, 4.665, 19.034], [5.129, 1.111, 20.826], [1.684, 0.822, 19.276], [8.65, 2.194, 22.413], [7.631, 4.79, 17.044], [9.959, 9.826, 24.481], [4.926, 7.854, 17.863], [4.302, 5.985, 20.851], [2.78, 6.266, 19.31], [9.203, 2.954, 20.68], [8.425, 8.804, 25.252], [8.711, 6.928, 22.715], [9.574, 5.855, 24.24], [6.091, 2.702, 23.252], [3.976, 2.774, 20.617], [3.115, 2.862, 23.604], [5.294, 6.142, 22.831], [10.265, 1.377, 20.054], [2.73, 5.768, 24.083], [3.379, 0.745, 24.845], [8.883, 9.759, 22.77], [6.786, 4.624, 23.098], [8.182, 8.139, 20.293], [2.778, 7.571, 21.532], [10.656, 6.724, 18.954], [10.658, 7.515, 24.725], [4.574, 9.682, 24.315], [6.546, 7.566, 19.126], [6.533, 1.18, 19.271], [5.032, 4.403, 25.16], [5.892, 0.763, 24.806], [8.419, 4.043, 24.144], [10.434, 4.484, 20.285], [10.66, 8.164, 21.215], [9.395, 6.36, 20.891], [2.733, 4.572, 21.253], [9.786, 2.547, 24.022], [0.2, 4.549, 17.459], [0.606, 1.098, 24.633], [8.139, 4.702, 21.569], [9.314, 6.047, 17.476], [7.228, 0.862, 23.18], [1.577, 7.957, 19.804], [2.19, 2.82, 19.578], [3.277, 8.096, 24.541], [2.088, 0.966, 23.112], [3.654, 10.054, 22.635], [1.694, 7.573, 23.334], [6.199, 9.517, 22.912], [0.729, 2.602, 22.514], [0.438, 5.857, 22.598], [1.236, 9.542, 23.448], [5.301, 7.798, 20.764], [6.989, 4.562, 18.736], [3.95, 2.329, 17.31], [8.337, 10.616, 18.598], [8.19, 5.823, 19.233], [7.569, 7.874, 15.633], [1.442, 9.051, 14.195], [3.681, 2.184, 15.565], [4.654, 2.824, 14.064], [6.068, 3.371, 15.172], [9.246, 6.936, 15.697], [7.664, 2.997, 19.316], [9.622, 1.952, 12.322], [2.612, 6.792, 14.593], [5.746, 9.756, 19.153], [3.034, 9.361, 19.426], [1.563, 5.8, 12.185], [10.235, 0.787, 13.563], [6.184, 9.394, 16.193], [6.602, 0.631, 15.8], [7.105, 4.776, 15.291], [6.5, 6.476, 15.139], [10.106, 9.55, 14.007], [9.579, 0.528, 17.176], [9.745, 8.719, 12.369], [0.478, 1.825, 17.149], [4.935, 2.847, 18.826], [4.556, 9.582, 17.39], [5.633, 1.056, 17.235], [5.658, 0.733, 14.364], [4.135, 4.699, 14.038], [1.236, 4.164, 14.936], [2.328, 5.055, 13.748], [7.823, 7.742, 17.543], [3.222, 9.005, 16.161], [8.326, 4.704, 14.123], [1.169, 3.394, 16.487]]}, "run_times": ["melt and quench of 2 cells with the learned potential PET-MAD, 64 runs (180 atoms): 3,320 to 6,117 s each on 4 vCPUs (AMD EPYC, Intel Xeon).", "r²SCAN relaxation, 128 runs (180 atoms): 128 to 906 s each on 16 vCPUs (AMD EPYC, Intel Xeon).", "HSE06 single point, 4 runs (180 atoms): 454 to 671 s each on 16 vCPUs (AMD EPYC)."]}